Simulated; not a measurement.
{"formula": "Ga2Sn2S5", "space_group": "Pna2_1", "property": "band gap", "method": {"name": "HSE06, without phonons or spin–orbit coupling, but for the values that name the coupling", "program": "dft", "known_error": "In our tests on 150 semiconductors to which it gave 1 to 4 eV, HSE06 missed the measured gap by 0.3 eV on average, and was up to about 1 eV too narrow in ionic ones."}, "notes": ["HSE06's band edges were sought on its k-mesh, at points where the ground state's bands lie at or near their edges, and where its own levels pointed to a narrower gap. So a place that symmetry doesn't fix is usually taken from those bands, and is only rough.", "The change that spin–orbit coupling makes to the gap is from HSE06 made self-consistent with it.", "In our tests on 16 gaps under 4 eV, HSE06 with the coupling was 0.2 eV narrower than measured on average, and it can be 1 eV narrower in an ionic crystal.", "Coordinates of k are in the reciprocal axes of the conventional cell."], "values": {"band_gap_eV": 2.33, "gap_type": "indirect", "valence_top_at": "near k = (0, 0.16, 0)", "conduction_bottom_at": "near k = (0.36, 0.32, 0.02)", "least_direct_gap_eV": 2.4, "least_direct_gap_at": "near k = (0, 0.27, 0)", "band_gap_with_spin_orbit_eV": 2.27, "least_direct_gap_with_spin_orbit_eV": 2.36}, "measured": ["Measured on Ga2Sn2S5 (orthorhombic): band gap 2.02 eV."], "structure": {"cell": {"a": 12.554, "b": 6.328, "c": 10.973}, "sites": [["Ga", "4a", 0.1815, 0.1546, 0], ["Ga", "4a", 0.2307, 0.6471, 0.1663], ["Sn", "4a", 0.0215, 0.4469, 0.5256], ["Sn", "4a", 0.0377, 0.0496, 0.297], ["S", "4a", 0.0059, 0.1438, 0.0588], ["S", "4a", 0.0597, 0.6469, 0.2416], ["S", "4a", 0.1736, 0.9802, 0.8157], ["S", "4a", 0.2131, 0.4904, 0.6424], ["S", "4a", 0.228, 0.4956, 0.9799]], "relaxed_in": "r²SCAN", "starting_structure": "a measured one from the Crystallography Open Database"}, "ground_state": {"method": "r²SCAN", "program": "dft", "energy_above_hull_meV_per_atom": 0, "band_gap_eV": 1.98, "band_gap_with_spin_orbit_eV": 1.93, "magnetic_order": "none"}, "notes_on_the_results": {"notes": ["At their nearest, the two edges' k-points lie 0.24 Å⁻¹ apart."]}, "run_times": {"this_property": ["HSE06 single point with band energies (36 atoms, 8 k-points, bands at 7 k-points): 1.7 min on 32 vCPUs (AMD EPYC).", "HSE06 single point with band energies (36 atoms, 4 k-points, bands at 3 k-points): 1.7 min on 16 vCPUs (AMD EPYC).", "HSE06+SOC single point with band energies (36 atoms, 4 k-points, bands at 3 k-points): 21 min on 16 vCPUs (AMD EPYC).", "Together these used 6.9 vCPU-hours."]}}